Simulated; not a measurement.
{"material": "amorphous SiO₂/largely crystalline HfO₂ with an oxide layer of 75% Ce and 25% Sc", "family": "dipole layers between amorphous silica and largely crystalline hafnia", "design": {"dopant": "Ce", "codopant": "Sc", "share": 25}, "added_cations_1e14_per_cm2": {"Ce": 5.44, "Sc": 1.81}, "method": "Learned potentials made this structure. NEP89 quenched the two films, and PET-MAD relaxed them, and then, with every mass set to 25 u, melted the middle of the stack at 5000 K, held it at 3200 K for 4.5 ps, cooled it to 1400 K in 9 ps and then to 100 K, and relaxed it. r²SCAN at 500 eV (PAW, Γ point, dipole correction) then relaxed it for up to 12 steps, towards 0.12 eV/Å. Atoms tagged 0 stayed where the potentials put them, and those tagged 2 moved as one body. The undoped stacks' and crystalline oxides' values were calculated beforehand in the DFT code, with the same PAW files. A threshold shift is the vacuum step of a blank, which is the same stack with a layer of HfO₂, less this stack's.", "check_against_measurements": "This method missed its check: for six elements, differences between mean shifts were 0.32 V off, where 0.25 was allowed and predicting no change gives 0.44. That supports a large change's direction, and not its size. The other quantities are unchecked. No measured shift was compared for Ce. Measured with Sc alone, in other stacks: −0.05 V for a whole film of its oxide, with fixed charge taken out (Adachi et al., ECS Transactions 11(4), 157, 2007).", "limits": "There is no silicon channel, gate metal or fixed charge, and the layer was put at the interface by hand. The potentials have no explicit long-range electrostatics. PET-MAD's energies favour large dipoles more than r²SCAN's do, so it probably exaggerates differences between layers. The slab's free faces can set its gap. The melt's height is fixed by an assumed volume for each oxide, which the added thickness mostly repeats.", "note": "This is one small glass. Its step scatters from glass to glass by 0.6 to 1.2 V, depending on the layer, so only the mean of many is a prediction. A state's shares are as the DFT code divides it among the atoms, and another division would give other shares.", "zero_of_the_shifts": "The blank only adds HfO₂ to HfO₂, which should shift nothing, yet its vacuum step lies 0.26 ± 0.05 V from that of the stack with no layer, for an unknown cause. So the zero of these shifts is unsure by about that much, and those from the blank were mostly more negative than the measured ones.", "threshold_shift_of_all_cells_V": {"mean": -0.376, "standard_error": 0.057, "cells": 125, "mean_from_the_stack_with_no_layer": -0.111}, "r2SCAN": {"vacuum_step_hafnia_less_silica_eV": -0.868, "slab_gap_eV": 0.721, "highest_filled_state_shares": {"Si": 0.0, "O": 0.95, "Hf": 0.05, "Ce": 0.0, "Sc": 0.0}, "lowest_empty_state_shares": {"Si": 0.0, "O": 0.03, "Hf": 0.0, "Ce": 0.97, "Sc": 0.0}, "threshold_shift_V": -0.676, "largest_force_left_eV_per_angstrom": 0.093, "dopants": {"Ce": {"effective_coordination_number": 4.21, "oxygen_bond_angstrom": 2.186, "share_of_its_oxygens_on_Si": 0.48, "share_of_its_oxygens_on_Hf": 0.52}, "Sc": {"effective_coordination_number": 5.07, "oxygen_bond_angstrom": 2.085, "share_of_its_oxygens_on_Si": 0.27, "share_of_its_oxygens_on_Hf": 0.73}}, "Si_O_Si_bridges": 41, "oxygens_on_one_Si": 14, "O_O_bonds": 0}, "structure_from_the_learned_potentials": {"cell_angstrom": [10.5, 10.5, 29.0], "elements": "Si O Si Si Si O O O O Si O O Si O O O O O Si O O Si O O Si Si O Si O Si O O O O Si O O Si O Si O O O Si Si O Si Si Si O Si O O O Si O O O O O O O O Si O O O O O Si O O Hf O Hf O O O O O O Hf O O O Hf Hf O Hf O O Hf Hf Hf O O Hf O Hf O O Hf Hf Hf O Hf O O O Hf O O Hf Hf Hf O O O O O O Hf O O Hf O O O O O O O O O O Hf O O Hf Hf O O O O O O Ce O O O O O O Sc O Ce Ce Ce O O Ce O Sc Ce O O O", "tags": "00001001110001000001110011011001110110111000011011000011100110111100100022121212221221212222211121112112212222112212212112211122222111111211111111111111111111111111111", "positions_angstrom": [[8.664, 9.329, 6.061], [10.185, 8.838, 6.0], [7.684, 6.596, 5.914], [7.259, 2.282, 8.34], [8.966, 8.528, 10.926], [2.057, 10.131, 5.982], [5.978, 1.662, 7.546], [2.731, 5.15, 10.696], [4.684, 9.436, 10.082], [2.791, 2.375, 8.92], [9.453, 3.037, 5.068], [3.985, 9.291, 7.458], [4.941, 5.082, 6.088], [8.704, 10.112, 11.148], [10.035, 4.465, 7.316], [1.264, 8.725, 8.046], [8.048, 9.364, 7.581], [1.68, 3.224, 8.114], [7.469, 8.053, 8.381], [5.579, 8.814, 13.2], [3.591, 7.256, 9.257], [2.68, 7.067, 16.413], [6.226, 5.941, 5.571], [8.746, 0.332, 5.451], [5.28, 4.353, 8.994], [3.887, 6.27, 10.522], [8.416, 2.32, 7.225], [9.254, 0.813, 10.22], [4.188, 3.161, 9.167], [5.539, 1.998, 6.001], [4.389, 0.881, 5.73], [0.769, 6.323, 12.07], [10.327, 8.262, 10.094], [7.948, 1.51, 9.581], [3.386, 0.126, 6.772], [2.248, 2.056, 10.421], [0.388, 4.939, 9.75], [2.026, 5.938, 5.935], [10.131, 1.793, 11.172], [5.619, 10.378, 13.535], [6.761, 3.716, 8.902], [6.88, 1.986, 5.078], [7.811, 8.13, 5.313], [4.512, 8.522, 8.759], [0.859, 4.606, 8.23], [10.319, 0.205, 9.137], [1.127, 2.161, 11.624], [1.22, 8.806, 6.424], [1.183, 5.088, 11.165], [5.209, 5.348, 10.268], [9.922, 4.499, 5.688], [8.8, 5.603, 5.292], [1.813, 5.718, 7.536], [5.887, 7.891, 8.24], [0.194, 7.525, 13.012], [1.098, 3.733, 12.062], [3.893, 7.151, 11.855], [4.932, 5.23, 7.691], [3.539, 5.602, 5.469], [1.957, 9.725, 10.423], [5.342, 0.896, 12.27], [0.9, 5.006, 5.171], [5.967, 0.107, 18.408], [0.766, 9.383, 9.41], [7.8, 7.962, 9.959], [9.21, 7.884, 12.372], [4.967, 3.49, 5.777], [1.839, 7.519, 5.682], [4.953, 2.956, 14.597], [8.409, 1.913, 5.654], [7.998, 6.759, 7.529], [3.024, 1.074, 8.015], [6.228, 5.318, 22.407], [7.34, 3.568, 22.116], [4.562, 10.498, 19.872], [10.061, 0.066, 21.919], [7.547, 5.367, 16.52], [7.67, 1.819, 23.93], [3.153, 7.127, 18.033], [4.861, 1.815, 23.882], [10.06, 3.561, 21.914], [3.564, 0.065, 23.505], [4.053, 0.164, 14.212], [2.091, 0.064, 22.113], [7.341, 0.07, 22.117], [1.914, 8.872, 18.569], [0.976, 1.815, 22.396], [3.186, 3.505, 18.157], [0.978, 8.815, 22.398], [2.419, 8.816, 23.928], [2.419, 1.818, 23.922], [8.816, 3.565, 23.503], [0.978, 5.314, 22.397], [9.862, 3.554, 19.786], [5.438, 9.105, 16.414], [5.96, 7.044, 18.223], [6.229, 8.819, 22.405], [1.316, 8.704, 13.139], [9.804, 7.084, 19.869], [8.635, 8.939, 19.702], [4.812, 0.068, 21.922], [4.591, 7.061, 19.755], [6.775, 3.802, 15.483], [8.815, 0.068, 23.505], [7.672, 5.316, 23.932], [1.998, 1.845, 18.418], [10.113, 1.816, 23.875], [4.862, 5.317, 23.881], [2.09, 7.065, 22.114], [6.225, 1.818, 22.406], [6.726, 0.314, 14.591], [3.326, 10.474, 18.183], [3.564, 7.064, 23.506], [3.562, 3.565, 23.505], [9.809, 0.112, 19.688], [10.058, 7.064, 21.915], [4.862, 8.815, 23.878], [3.443, 5.356, 19.907], [2.419, 5.315, 23.927], [0.737, 1.794, 20.21], [6.574, 1.975, 16.624], [8.818, 7.066, 23.506], [7.672, 8.822, 23.932], [8.698, 1.769, 20.066], [4.476, 3.591, 19.782], [0.466, 7.322, 18.244], [4.811, 7.066, 21.922], [10.114, 5.314, 23.872], [4.811, 3.566, 21.923], [2.091, 3.567, 22.11], [10.114, 8.811, 23.874], [8.413, 3.552, 18.315], [0.672, 8.849, 20.272], [5.935, 8.78, 20.211], [5.934, 1.838, 20.288], [7.189, 8.784, 18.19], [0.695, 5.345, 20.179], [7.34, 7.069, 22.122], [7.196, 1.908, 18.656], [7.239, 5.272, 18.66], [0.662, 3.462, 18.242], [2.409, 1.345, 16.261], [10.064, 0.288, 15.077], [8.688, 5.291, 20.122], [8.429, 0.354, 17.835], [10.26, 6.974, 14.469], [3.457, 9.203, 11.82], [1.6, 5.85, 16.455], [7.959, 8.242, 16.278], [8.294, 2.856, 14.864], [6.22, 5.428, 14.296], [5.897, 3.68, 18.37], [8.466, 6.947, 18.33], [1.949, 5.121, 18.442], [3.375, 8.754, 20.019], [4.001, 2.422, 13.003], [6.018, 7.266, 15.119], [4.778, 0.528, 16.42], [3.93, 6.88, 15.436], [1.963, 8.57, 16.337], [9.622, 6.75, 16.41], [0.734, 0.055, 18.233], [8.273, 1.031, 15.674], [1.478, 10.464, 14.937], [3.42, 1.771, 19.949], [1.863, 1.392, 12.855], [5.948, 5.388, 20.296]]}, "structure_after_r2SCAN": {"cell_angstrom": [10.5, 10.5, 29.0], "elements": "Si O Si Si Si O O O O Si O O Si O O O O O Si O O Si O O Si Si O Si O Si O O O O Si O O Si O Si O O O Si Si O Si Si Si O Si O O O Si O O O O O O O O Si O O O O O Si O O Hf O Hf O O O O O O Hf O O O Hf Hf O Hf O O Hf Hf Hf O O Hf O Hf O O Hf Hf Hf O Hf O O O Hf O O Hf Hf Hf O O O O O O Hf O O Hf O O O O O O O O O O Hf O O Hf Hf O O O O O O Ce O O O O O O Sc O Ce Ce Ce O O Ce O Sc Ce O O O", "tags": "00001001110001000001110011011001110110111000011011000011100110111100100022121212221221212222211121112112212222112212212112211122222111111211111111111111111111111111111", "positions_angstrom": [[8.664, 9.329, 6.061], [10.185, 8.838, 6.0], [7.684, 6.596, 5.914], [7.259, 2.282, 8.34], [8.961, 8.543, 10.906], [2.057, 10.131, 5.982], [5.978, 1.662, 7.546], [2.725, 5.176, 10.705], [4.658, 9.442, 10.081], [2.801, 2.383, 8.911], [9.453, 3.037, 5.068], [3.985, 9.291, 7.458], [4.941, 5.082, 6.088], [8.741, 10.129, 11.153], [10.035, 4.465, 7.316], [1.264, 8.725, 8.046], [8.048, 9.364, 7.581], [1.68, 3.224, 8.114], [7.469, 8.053, 8.381], [5.364, 8.996, 13.217], [3.581, 7.264, 9.261], [2.38, 7.344, 16.378], [6.226, 5.941, 5.571], [8.746, 0.332, 5.451], [5.285, 4.358, 8.994], [3.894, 6.283, 10.526], [8.416, 2.32, 7.225], [9.228, 0.819, 10.182], [4.188, 3.17, 9.158], [5.539, 1.998, 6.001], [4.389, 0.881, 5.73], [0.775, 6.359, 12.099], [10.321, 8.274, 10.076], [7.893, 1.475, 9.577], [3.386, 0.126, 6.772], [2.23, 2.082, 10.41], [0.385, 4.966, 9.747], [2.026, 5.938, 5.935], [10.081, 1.874, 11.076], [5.406, 10.559, 13.543], [6.766, 3.718, 8.902], [6.88, 1.986, 5.078], [7.811, 8.13, 5.313], [4.512, 8.522, 8.759], [0.859, 4.606, 8.23], [10.275, 0.209, 9.087], [1.069, 2.214, 11.55], [1.22, 8.806, 6.424], [1.175, 5.141, 11.16], [5.213, 5.365, 10.263], [9.922, 4.499, 5.688], [8.8, 5.603, 5.292], [1.813, 5.718, 7.536], [5.887, 7.891, 8.24], [0.157, 7.58, 13.003], [1.085, 3.77, 12.044], [3.892, 7.163, 11.858], [4.932, 5.23, 7.691], [3.539, 5.602, 5.469], [1.914, 9.799, 10.392], [5.076, 1.088, 12.29], [0.9, 5.006, 5.171], [5.688, 0.414, 18.411], [0.74, 9.408, 9.384], [7.784, 7.986, 9.958], [9.172, 7.869, 12.337], [4.967, 3.49, 5.777], [1.839, 7.519, 5.682], [4.703, 3.009, 14.789], [8.409, 1.913, 5.654], [7.998, 6.759, 7.529], [3.024, 1.074, 8.015], [5.979, 5.633, 22.343], [7.09, 3.883, 22.053], [4.274, 10.787, 19.832], [9.812, 0.38, 21.855], [7.407, 5.722, 16.485], [7.421, 2.134, 23.867], [2.884, 7.441, 17.979], [4.612, 2.13, 23.819], [9.811, 3.876, 21.851], [3.314, 0.38, 23.442], [3.849, 0.348, 14.216], [1.842, 0.379, 22.05], [7.092, 0.385, 22.053], [1.647, 9.175, 18.528], [0.727, 2.13, 22.332], [2.954, 3.752, 18.073], [0.729, 9.13, 22.334], [2.17, 9.131, 23.864], [2.17, 2.133, 23.858], [8.566, 3.88, 23.44], [0.729, 5.629, 22.333], [9.612, 3.858, 19.731], [5.22, 9.37, 16.396], [5.673, 7.312, 18.104], [5.98, 9.134, 22.341], [1.233, 8.804, 13.076], [9.551, 7.386, 19.828], [8.385, 9.26, 19.731], [4.563, 0.383, 21.859], [4.331, 7.344, 19.68], [6.507, 4.034, 15.725], [8.566, 0.382, 23.442], [7.423, 5.631, 23.869], [1.738, 2.128, 18.398], [9.864, 2.131, 23.811], [4.613, 5.632, 23.817], [1.841, 7.38, 22.051], [5.976, 2.133, 22.342], [6.524, 0.526, 14.55], [3.046, 10.774, 18.129], [3.315, 7.379, 23.443], [3.312, 3.88, 23.442], [9.572, 0.404, 19.659], [9.809, 7.379, 21.851], [4.613, 9.13, 23.814], [3.206, 5.631, 19.818], [2.17, 5.63, 23.863], [0.505, 2.093, 20.145], [6.349, 2.118, 16.635], [8.569, 7.38, 23.442], [7.423, 9.136, 23.868], [8.466, 2.068, 20.018], [4.27, 3.886, 19.675], [0.163, 7.668, 18.168], [4.562, 7.381, 21.858], [9.864, 5.628, 23.808], [4.562, 3.88, 21.859], [1.842, 3.882, 22.046], [9.865, 9.126, 23.81], [8.146, 3.841, 18.253], [0.431, 9.159, 20.207], [5.698, 9.044, 20.11], [5.691, 2.23, 20.206], [6.943, 9.108, 18.235], [0.445, 5.664, 20.092], [7.091, 7.384, 22.058], [6.971, 2.176, 18.632], [7.004, 5.598, 18.622], [0.416, 3.74, 18.189], [2.203, 1.55, 16.086], [9.779, 0.441, 15.025], [8.446, 5.581, 20.066], [8.166, 0.575, 17.837], [10.22, 7.136, 14.483], [3.391, 9.209, 11.797], [1.353, 6.099, 16.456], [7.763, 8.54, 16.248], [7.996, 3.128, 14.972], [5.768, 5.533, 14.53], [5.645, 4.029, 18.125], [8.156, 7.302, 18.359], [1.709, 5.379, 18.396], [3.126, 9.047, 19.963], [3.736, 2.534, 13.186], [5.726, 7.453, 15.27], [4.509, 0.804, 16.406], [3.588, 7.224, 15.346], [1.65, 8.837, 16.297], [9.347, 7.096, 16.381], [0.478, 0.358, 18.166], [8.033, 1.248, 15.651], [1.199, 10.621, 14.863], [3.178, 2.068, 19.894], [1.717, 1.429, 12.821], [5.695, 5.659, 20.207]]}, "run_times": ["melt and quench of 2 cells with the learned potential PET-MAD, 64 runs (167 atoms): 2,553 to 7,236 s each on 4 vCPUs (AMD EPYC, Intel Xeon).", "r²SCAN relaxation, 128 runs (167 atoms): 514 to 8,829 s each on 16 vCPUs (AMD EPYC, Intel Xeon).", "HSE06 single point, 4 runs (167 atoms): 463 to 1,348 s each on 16 vCPUs (AMD EPYC, Intel Xeon)."]}